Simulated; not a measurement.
{"formula": "BiCmTe3", "space_group": "R3m", "property": "magnetic ground state among collinear orders", "method": {"name": "r²SCAN+rVV10", "program": "dft", "known_error": "On compounds of Ce, Yb and the actinides in our tests, it told rightly whether a magnet has a net moment or is an antiferromagnet in 29 of 41, and gave moments to 30 of 43 that have no magnetic order."}, "notes": ["The moments are spins alone, and a site's is that within a sphere whose radius is about 0.4 of its atom's shortest bond.", "A label such as Te3 counts that element's sites, in the structure's order.", "The values with spin–orbit coupling rest on a further run, with no atom moved and the spins started along c. All the others leave it out.", "Nearly all the compounds of Cm from which the hull is built are copies of like elements' compounds, so a missing competing phase is likelier than usual.", "Without spin–orbit coupling, the gap in r²SCAN+rVV10 of a compound of Pb, Bi or Po can be far wider than the real one, as it is in PbTe and Bi₂Te₃.", "With spin–orbit coupling a gap in r²SCAN+rVV10 is usually too narrow, so it needn't be nearer the real one than the gap without."], "caution": "Some of these results are doubtful; see the notes after them.", "structure": {"cell": {"a": 4.405, "c": 31.555}, "sites": [["Bi", "3a", 0, 0, 0], ["Cm", "3a", 0, 0, 0.2025], ["Te", "3a", 0, 0, 0.3861], ["Te", "3a", 0, 0, 0.5984], ["Te", "3a", 0, 0, 0.8165]], "relaxed_in": "r²SCAN+rVV10", "starting_structure": "a guess, made by putting other elements into another crystal's structure, with its cell estimated from like compounds, by learned potentials and a fit to DFT's volumes"}, "values": {"magnetic_order": "ferromagnetic", "kind_of_order_is_decided_in_this_method": false, "net_moment_μB_per_formula_unit": 7.0, "magnetisation_T": 0.46, "site_moments_μB": {"Cm": 6.83, "Te3": -0.06}, "with_spin_orbit": {"sizes_of_spin_moments_μB": {"Cm": 6.67}, "net_spin_moment_μB_per_formula_unit": 6.84}, "without_it_on_the_same_k_points": {"sizes_of_spin_moments_μB": {"Cm": 6.83}, "net_spin_moment_μB_per_formula_unit": 7.0}, "list_of_orders": [{"order": "spins opposed in none of the Cm–Cm pairs at 4.41 Å and all at 10.84 Å", "energy_meV_per_magnetic_atom": -0.4}, {"order": "parallel spins", "energy_meV_per_magnetic_atom": 0}, {"order": "spins opposed in 2/3 of the Cm–Cm pairs at 4.41 Å and 1/3 at 10.84 Å", "energy_meV_per_magnetic_atom": 0.0}, {"order": "spins opposed in 2/3 of the Cm–Cm pairs at 4.41 Å and 2/3 at 10.84 Å", "energy_meV_per_magnetic_atom": 0.9}]}, "ground_state": {"method": "r²SCAN+rVV10", "program": "dft", "energy_above_hull_meV_per_atom": 42}, "notes_on_the_results": {"notes": ["By their coarse meshes of k-points, the list's energies can be several meV off.", "The magnetic order is undecided, since the lowest states are too close to rank with confidence. One of them has opposed spins and no net moment, and the values are for another.", "No state is clearly lower than this one, of those found from four collinear starts. The list's distances and energies, per Cm, are from rougher runs with fewer k-points, on the structure relaxed from parallel spins. With the two compared states relaxed and with the full k-points, the best other state lies 0.3 meV per Cm lower. That is so slight that parallel spins are shown by convention. The gap depends on the order: in r²SCAN+rVV10 and on the same k-points, another state, with opposed spins and no net moment, has a gap that is 0.08 eV wider. In the rougher runs, an opposed order at +0.9 meV per Cm has a gap in r²SCAN+rVV10 that is 0.21 eV wider than parallel spins'."]}}